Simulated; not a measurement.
{"material": "amorphous Sb₁₂Te₇₈S₁₀", "family": "selector and phase-change alloys", "design": {"base": "Te", "second": "S", "second_percent": 10, "third": "Sb", "third_percent": 12, "fourth": null, "fourth_percent": 0}, "nominal_atomic_percent": {"S": 10.0, "Sb": 12.0, "Te": 78.0}, "method": "One cell of this glass. A learned potential (a NEP) made a melt of about 100 atoms at 1400 K. The DFT code then cooled it on r²SCAN+rVV10's own forces, from 1200 to 300 K at 14 K/ps under 0.3 GPa, at Γ, with large-core PAW datasets, a cutoff of 300 eV, a smearing of 0.15 eV, steps of 7 fs and a loose convergence of the electrons. It then relaxed the atoms and the volume at 0 K, with its usual datasets. One cell's values scatter about the glass's. The load was chosen to bring six trial glasses near their measured densities when a learned potential cooled them. So fast a quench leaves more disorder than a real glass has, and the composition may really crystallise or unmix. The DFT code calculated the cells in r²SCAN+rVV10 at Γ, without spin. A cell counts as relaxed if no force is over 0.15 eV/Å. A learned potential proposes how the ions follow a strain or a field, and directions in which it slides are pinned. That can leave one cell's modulus a fifth too high. The moduli are Voigt's averages, an upper bound. Neighbours are counted within 0.4 Å of the sum of their covalent radii but not across four-membered rings, and their means are over the atoms. The mean bond length averages each kind of bond's median. The formation energy is from the elements' crystals, in the same build and at the same cutoff but on their own k-meshes, with no correction. The electrons' responses are plain r²SCAN's. ε∞ and the Born charges are by perturbation theory, on a shifted 2×2×2 mesh. The spectrum is the DFT code's, of independent electrons on a 2×2×2 mesh, with the empty bands raised by HSE06's shift. Tauc's line is fitted where α is 100,000 to 400,000 per cm. The index is at 1550 nm, from that spectrum alone. The index leaves out the defects' absorption, below the Tauc gap or under 0.25 eV in r²SCAN. From that cut up to the foot of the range of Tauc's fit, or to 0.2 eV above the cut if that is higher, ε₂ is capped by a curve of Tauc's form, (1 − cut/E)², which is scaled to meet the spectrum there, so that ε₂ falls to zero with no step. That shape is a choice. The cut, and the share of ε₂ that the cap keeps, are the whole glass's. A nearly gapless cell's index can be a fifth from the others'. In plain r²SCAN this cell's gap is 0.34 eV at Γ, but 0.29 eV on the spectrum's mesh, so a gap at Γ overstates its band gap.", "check_against_measurements": "None of these values has been checked against measurements.", "atoms_in_the_cell": {"S": 10, "Sb": 12, "Te": 78}, "density_g_per_cm3": 5.303, "youngs_modulus_gpa": null, "mean_coordination": 2.2, "mean_bond_length_angstrom": 2.747, "formation_energy_ev_per_atom": 0.059, "static_dielectric_constant": 24.68, "refractive_index": 3.932, "tauc_gap_ev": 0.891, "bulk_modulus_gpa": null, "shear_modulus_gpa": null, "electronic_dielectric_constant": 14.691, "hse06_gap_between_levels_at_gamma_ev": 0.58, "failures": [], "structure_relaxed_by_dft": {"cubic_cell_side_angstrom": 15.431, "positions_angstrom": {"S": [[0.275, 0.066, 13.604], [4.678, 12.514, 3.129], [12.849, 8.632, 4.5], [7.782, 14.052, 4.354], [14.74, 14.558, 5.01], [1.528, 3.106, 12.603], [12.406, 0.09, 11.933], [12.323, 12.006, 5.584], [15.252, 1.095, 10.087], [13.956, 2.988, 5.424]], "Sb": [[10.541, 15.32, 13.516], [12.514, 13.987, 4.195], [15.387, 1.481, 4.024], [14.892, 0.321, 7.683], [6.992, 7.649, 3.23], [9.318, 0.38, 3.636], [1.711, 0.839, 11.624], [12.067, 6.514, 5.541], [3.065, 7.224, 6.198], [6.43, 14.056, 2.286], [14.594, 3.098, 13.258], [11.061, 10.314, 4.223]], "Te": [[8.8, 12.378, 14.797], [14.905, 4.633, 7.976], [9.828, 5.696, 12.853], [0.935, 5.936, 4.864], [14.966, 5.926, 13.011], [3.905, 12.989, 14.27], [1.833, 14.953, 1.776], [2.198, 3.733, 3.574], [9.876, 9.789, 7.516], [9.542, 12.267, 11.274], [7.797, 10.253, 2.451], [5.4, 4.334, 12.911], [10.429, 7.098, 1.66], [5.895, 3.049, 10.541], [9.122, 3.097, 8.27], [6.525, 7.476, 10.852], [10.663, 12.23, 8.791], [8.017, 14.308, 8.077], [0.307, 11.701, 15.027], [13.001, 7.0, 14.563], [1.277, 9.303, 12.494], [7.831, 6.934, 8.314], [5.002, 0.958, 3.001], [0.602, 10.432, 5.034], [1.784, 1.123, 6.209], [13.13, 0.94, 0.937], [14.364, 7.856, 1.422], [3.185, 7.435, 13.139], [1.149, 9.287, 0.684], [3.366, 6.026, 8.87], [13.588, 10.66, 11.209], [4.687, 2.168, 14.464], [2.592, 12.625, 10.33], [8.642, 9.699, 15.246], [1.646, 10.042, 9.848], [12.553, 8.86, 7.754], [8.688, 5.791, 15.414], [9.022, 8.108, 11.822], [3.878, 9.857, 4.954], [1.854, 12.016, 6.945], [10.756, 13.162, 1.321], [6.071, 13.915, 12.81], [6.598, 9.456, 5.394], [10.268, 0.946, 9.465], [15.25, 13.063, 8.487], [14.012, 13.939, 12.884], [9.338, 7.13, 5.579], [8.643, 1.134, 11.844], [10.886, 5.11, 9.331], [6.193, 4.838, 7.511], [4.549, 10.687, 0.349], [13.116, 3.493, 9.708], [11.109, 0.094, 6.113], [5.23, 5.611, 5.065], [12.082, 5.214, 2.91], [8.285, 2.774, 4.767], [4.23, 7.71, 2.368], [11.592, 2.712, 4.826], [4.897, 5.379, 0.951], [3.468, 2.551, 9.246], [10.847, 2.086, 15.323], [6.11, 10.499, 9.024], [14.623, 3.265, 0.66], [12.924, 8.08, 10.369], [0.772, 6.557, 9.597], [15.132, 13.146, 1.849], [11.594, 11.225, 12.948], [5.86, 12.625, 7.297], [7.392, 2.19, 2.063], [12.291, 10.905, 1.654], [2.312, 4.324, 0.889], [3.06, 14.091, 4.077], [7.054, 0.752, 14.569], [5.449, 8.859, 13.954], [4.941, 11.482, 11.382], [6.316, 0.922, 7.233], [0.281, 8.373, 6.892], [4.182, 15.292, 8.755]]}}, "notes_on_the_results": {"why_null": "Values of youngs_modulus_gpa, bulk_modulus_gpa and shear_modulus_gpa that aren't known to be sound are left out."}, "run_times": ["melt and quench on a learned NEP in LAMMPS, and an anneal on PET-MAD-S 1.6, of which only 4 hot melts are used here, 6 runs (100 atoms): 1,013 to 1,319 s each on 4 vCPUs (AMD EPYC).", "r²SCAN+rVV10 dynamics in the DFT code, for one of a quench's four stages, 16 runs (100 atoms): 251 to 453 s each on one H100.", "r²SCAN+rVV10 relaxation, 4 runs (100 atoms): 82 to 187 s each on 8 vCPUs (AMD EPYC).", "r²SCAN optical spectrum and HSE06 levels in the DFT code, 4 runs (100 atoms): 116 to 534 s each on 16 vCPUs (AMD EPYC, Intel Xeon).", "r²SCAN+rVV10 elastic constants in the DFT code, with the ions' moves proposed by the learned potential PET-MAD-S 1.6, 4 runs (100 atoms): 186 to 901 s each on 16 vCPUs (AMD EPYC, Intel Xeon).", "r²SCAN response to a field in the DFT code, 4 runs (100 atoms): 24 to 41 s each on one H100.", "r²SCAN+rVV10 force constants in the DFT code, along moves proposed by the learned potential PET-MAD-S 1.6, 4 runs (100 atoms): 125 to 175 s each on 16 vCPUs (AMD EPYC)."]}